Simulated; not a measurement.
{"material": "amorphous Hf₀.₉Y₀.₁O₁.₉₅ on 4H-SiC", "family": "amorphous insulators on GaN and silicon carbide", "design": {"channel": "4H-SiC", "host": "Hf", "guest": "Y", "share": 0.1, "nitrogen": 0}, "what": "one cell of amorphous Hf₀.₉Y₀.₁O₁.₉₅", "formula": "Hf32Y4O70", "method": "Quenched from the melt with the learned potential PET-MAD, which also gave the vibrations, and relaxed with its cell in r²SCAN (our DFT code). The gap with vibrations is from one snapshot, so its difference from the gap at rest is noisy. A gap is at Γ. It passes over one filled level for every 20 anions, and up to as many empty ones that are spread over fewer than ten atoms. The optical permittivity is from r²SCAN in VASP.", "check_against_measurements": {"summary": "Barriers for holes were compared with 18 photoemission values from three groups, mostly of simple oxides on GaN. A change of insulator within one group's values was 0.63 eV off, against 1.03 eV for predicting no change, but among the metal oxides alone it was hardly better than predicting no change. Barriers for electrons failed the same check (1.6 eV off, no better than no change), and oxynitrides, the interface's own dipole and the other properties are unchecked.", "properties": {"barrier for holes": {"bar": "missed, with an error in a change of 0.63 eV, where 0.5 was allowed and predicting no change gives 1.03", "least_change_taken_as_resolved": "0.65 eV"}}, "failed": {"barrier for electrons": "an error in a change of 1.63 eV, against a bar of 0.50 and 1.60 for predicting no change"}}, "known_limit": "Against 12 measured cases on GaN and SiC, ten of this method's conduction edges were within about 0.8 eV, as often high as low. MgO's was about 3 eV too low, and that of an oxide of Al and Ti 1.5 eV too high. So a change in the barrier for electrons between insulators was no better than predicting none.", "caveats": ["By our own rule, a cell is partly crystallised if its cations' strongest Bragg peak is over half a perfect crystal's. Glassy ones have 0.15 to 0.4 of it, and some lie between.", "The hybrid's gaps of these glasses can miss those of real films by about 2 eV either way. Silica's is 9.9 eV against a measured 8.9 (Afanas'ev and Stesmans, 2000), and MgO's barriers on GaN are 2.3 eV for holes and 0.1 for electrons, against a measured 1.2 and 2.8 (Supardan and colleagues, 2019)."], "quench_ps": 13.8, "partly_crystallised": false, "density_g_cm3": 8.592, "optical_permittivity_zz": 4.098, "gap_ev": {"r2scan": 4.516, "hse06": 5.596, "dielectric_dependent_pbe0": 6.298, "dielectric_dependent_pbe0_with_vibrations": 6.177}, "cations": {"Hf": {"anions_around": 6.406, "median_bond_angstrom": 2.099}, "Y": {"anions_around": 6.5, "median_bond_angstrom": 2.32}}, "largest_force_left_ev_angstrom": 0.051, "structure_from_learned_potential": {"lattice_angstrom": [[11.182, 0.0, 0.0], [0.0, 11.182, 0.0], [0.0, 0.0, 11.182]], "sites_fractional": [["O", 0.3422, 0.0012, 0.3233], ["O", 0.1402, 0.1405, 0.8189], ["O", 0.7837, 0.9527, 0.0991], ["O", 0.2059, 0.4917, 0.4339], ["O", 0.7118, 0.7244, 0.642], ["O", 0.2292, 0.491, 0.2041], ["Y", 0.4821, 0.8576, 0.249], ["Y", 0.9262, 0.0913, 0.1279], ["Hf", 0.6977, 0.6647, 0.8328], ["O", 0.3859, 0.1711, 0.7514], ["Hf", 0.8038, 0.2221, 0.8669], ["O", 0.8409, 0.2427, 0.4696], ["O", 0.9023, 0.3125, 0.7335], ["Hf", 0.8639, 0.4951, 0.0095], ["Hf", 0.272, 0.4896, 0.63], ["O", 0.4458, 0.8621, 0.5891], ["Hf", 0.5214, 0.6978, 0.5769], ["O", 0.1057, 0.939, 0.4376], ["O", 0.1577, 0.6993, 0.3009], ["O", 0.6662, 0.4542, 0.2093], ["Hf", 0.685, 0.1005, 0.4428], ["Hf", 0.1671, 0.6017, 0.9486], ["Hf", 0.8015, 0.6376, 0.4973], ["O", 0.3106, 0.9095, 0.8137], ["O", 0.1103, 0.2082, 0.5217], ["O", 0.3383, 0.6667, 0.9833], ["Hf", 0.3482, 0.3677, 0.1299], ["O", 0.2783, 0.035, 0.5959], ["O", 0.2696, 0.4421, 0.9604], ["O", 0.7651, 0.6338, 0.0325], ["Hf", 0.1146, 0.7375, 0.6954], ["O", 0.2192, 0.2447, 0.0668], ["O", 0.3173, 0.3149, 0.5582], ["O", 0.8124, 0.0483, 0.8368], ["Y", 0.9801, 0.0847, 0.4404], ["O", 0.2896, 0.2488, 0.278], ["Hf", 0.221, 0.1941, 0.6645], ["O", 0.7562, 0.825, 0.8636], ["O", 0.5311, 0.6271, 0.7418], ["Hf", 0.2869, 0.9066, 0.4688], ["O", 0.5525, 0.122, 0.5728], ["O", 0.6606, 0.7553, 0.2172], ["O", 0.969, 0.8391, 0.2484], ["Hf", 0.7802, 0.3522, 0.5975], ["Hf", 0.3587, 0.8525, 0.9857], ["Hf", 0.1948, 0.3174, 0.4043], ["Hf", 0.1275, 0.2928, 0.9244], ["O", 0.7716, 0.4602, 0.4236], ["O", 0.4149, 0.4189, 0.7451], ["O", 0.839, 0.0536, 0.3135], ["Hf", 0.6749, 0.9699, 0.953], ["O", 0.2699, 0.6115, 0.7719], ["Hf", 0.3314, 0.6041, 0.3377], ["Hf", 0.1379, 0.9722, 0.8902], ["O", 0.8274, 0.5411, 0.8303], ["O", 0.448, 0.6573, 0.2037], ["O", 0.6741, 0.2757, 0.7393], ["O", 0.0911, 0.095, 0.2436], ["O", 0.7989, 0.2427, 0.1703], ["O", 0.3978, 0.5738, 0.526], ["O", 0.9123, 0.4703, 0.183], ["O", 0.5642, 0.9637, 0.8119], ["Hf", 0.5867, 0.4344, 0.3825], ["Hf", 0.1058, 0.8095, 0.1341], ["O", 0.3914, 0.7678, 0.3974], ["O", 0.1643, 0.7938, 0.9527], ["O", 0.4981, 0.4429, 0.0371], ["O", 0.2746, 0.0204, 0.0117], ["O", 0.5617, 0.6492, 0.9531], ["O", 0.9596, 0.7497, 0.5976], ["Hf", 0.0633, 0.5342, 0.2635], ["Y", 0.8443, 0.899, 0.6974], ["O", 0.6424, 0.2621, 0.3456], ["O", 0.8624, 0.5092, 0.6144], ["O", 0.8129, 0.0265, 0.5536], ["O", 0.7445, 0.3696, 0.9759], ["O", 0.6214, 0.6216, 0.4452], ["O", 0.5989, 0.3866, 0.5565], ["Hf", 0.8436, 0.3467, 0.3042], ["O", 0.0456, 0.9002, 0.751], ["O", 0.1941, 0.7603, 0.5369], ["Hf", 0.2564, 0.0923, 0.1856], ["O", 0.2809, 0.8514, 0.1551], ["Hf", 0.6038, 0.6092, 0.1254], ["O", 0.0604, 0.6351, 0.0961], ["O", 0.0384, 0.9569, 0.0373], ["O", 0.0293, 0.352, 0.3311], ["O", 0.9631, 0.2212, 0.9696], ["O", 0.6281, 0.961, 0.3476], ["Hf", 0.4349, 0.9976, 0.7063], ["Hf", 0.427, 0.5422, 0.8831], ["Hf", 0.5075, 0.2795, 0.6703], ["Hf", 0.6298, 0.2892, 0.1044], ["O", 0.4673, 0.2284, 0.1327], ["Hf", 0.7808, 0.8794, 0.2662], ["O", 0.5192, 0.9022, 0.0489], ["O", 0.0361, 0.6428, 0.8288], ["O", 0.6671, 0.154, 0.9828], ["O", 0.8339, 0.7987, 0.4219], ["O", 0.0317, 0.4498, 0.9337], ["O", 0.4287, 0.4454, 0.3043], ["Hf", 0.0289, 0.7737, 0.4212], ["O", 0.1013, 0.556, 0.6276], ["Hf", 0.9883, 0.4824, 0.7438], ["O", 0.1562, 0.361, 0.7441], ["O", 0.9602, 0.6044, 0.3943]]}, "structure_after_r2scan": {"lattice_angstrom": [[10.873, -0.041, 0.066], [-0.041, 11.203, 0.073], [0.066, 0.073, 11.405]], "sites_fractional": [["O", 0.3505, 0.0019, 0.3224], ["O", 0.1301, 0.1418, 0.813], ["O", 0.7816, 0.9539, 0.098], ["O", 0.1936, 0.4987, 0.4425], ["O", 0.7087, 0.7322, 0.6331], ["O", 0.2337, 0.4734, 0.2206], ["Y", 0.4803, 0.8527, 0.2471], ["Y", 0.9265, 0.0945, 0.1233], ["Hf", 0.6932, 0.6686, 0.8114], ["O", 0.3811, 0.1705, 0.7513], ["Hf", 0.7947, 0.2222, 0.8618], ["O", 0.8458, 0.2391, 0.4743], ["O", 0.9025, 0.3205, 0.7348], ["Hf", 0.8615, 0.4874, 0.0165], ["Hf", 0.2678, 0.491, 0.6399], ["O", 0.4571, 0.8732, 0.5887], ["Hf", 0.5197, 0.7051, 0.5707], ["O", 0.1129, 0.9417, 0.4329], ["O", 0.1677, 0.7003, 0.3025], ["O", 0.6539, 0.4499, 0.2111], ["Hf", 0.6867, 0.0966, 0.4448], ["Hf", 0.1663, 0.6117, 0.947], ["Hf", 0.8025, 0.6356, 0.4918], ["O", 0.29, 0.8975, 0.794], ["O", 0.126, 0.2126, 0.51], ["O", 0.3504, 0.675, 0.9778], ["Hf", 0.3337, 0.3581, 0.1195], ["O", 0.2786, 0.0367, 0.5965], ["O", 0.2645, 0.4475, 0.9641], ["O", 0.7831, 0.6269, 0.0686], ["Hf", 0.121, 0.7479, 0.6949], ["O", 0.2118, 0.2375, 0.0523], ["O", 0.3272, 0.3192, 0.5648], ["O", 0.7972, 0.0497, 0.8248], ["Y", 0.9951, 0.093, 0.4234], ["O", 0.2827, 0.2408, 0.265], ["Hf", 0.2159, 0.196, 0.6604], ["O", 0.7467, 0.8261, 0.8574], ["O", 0.5216, 0.6385, 0.7397], ["Hf", 0.2964, 0.9136, 0.4689], ["O", 0.5549, 0.1167, 0.5823], ["O", 0.6612, 0.7545, 0.2219], ["O", 0.9732, 0.8414, 0.2495], ["Hf", 0.7827, 0.3515, 0.5956], ["Hf", 0.372, 0.8627, 0.9657], ["Hf", 0.2219, 0.3295, 0.3987], ["Hf", 0.1209, 0.2947, 0.9151], ["O", 0.7815, 0.4558, 0.4224], ["O", 0.4187, 0.4192, 0.7528], ["O", 0.8414, 0.0613, 0.3081], ["Hf", 0.6733, 0.9649, 0.9556], ["O", 0.2698, 0.6095, 0.7777], ["Hf", 0.3308, 0.6048, 0.3563], ["Hf", 0.1341, 0.973, 0.8862], ["O", 0.8231, 0.5503, 0.8426], ["O", 0.4478, 0.6415, 0.219], ["O", 0.6721, 0.2773, 0.7353], ["O", 0.0985, 0.0807, 0.2293], ["O", 0.7915, 0.2458, 0.1665], ["O", 0.3904, 0.5817, 0.5384], ["O", 0.9191, 0.4573, 0.1839], ["O", 0.5179, 0.9428, 0.8472], ["Hf", 0.5867, 0.4313, 0.3832], ["Hf", 0.1123, 0.8139, 0.1349], ["O", 0.404, 0.7684, 0.408], ["O", 0.1688, 0.7983, 0.9583], ["O", 0.4918, 0.4338, 0.0406], ["O", 0.2844, 0.0222, 0.9913], ["O", 0.5827, 0.6282, 0.9498], ["O", 0.9631, 0.7552, 0.5943], ["Hf", 0.0645, 0.53, 0.2675], ["Y", 0.8448, 0.9026, 0.6891], ["O", 0.646, 0.2593, 0.3556], ["O", 0.8467, 0.5173, 0.6234], ["O", 0.8205, 0.0227, 0.544], ["O", 0.7344, 0.3688, 0.97], ["O", 0.6201, 0.6153, 0.4463], ["O", 0.6002, 0.3868, 0.5554], ["Hf", 0.8454, 0.3355, 0.3068], ["O", 0.0388, 0.9029, 0.7512], ["O", 0.2004, 0.7658, 0.5361], ["Hf", 0.2699, 0.0835, 0.1735], ["O", 0.2879, 0.8707, 0.1494], ["Hf", 0.6086, 0.6089, 0.1277], ["O", 0.0746, 0.6341, 0.1037], ["O", 0.0362, 0.9566, 0.0335], ["O", 0.0361, 0.3442, 0.334], ["O", 0.9544, 0.2243, 0.9645], ["O", 0.6282, 0.9592, 0.3496], ["Hf", 0.4308, 0.9998, 0.7063], ["Hf", 0.4298, 0.5416, 0.8855], ["Hf", 0.5012, 0.2835, 0.6676], ["Hf", 0.6221, 0.2869, 0.0966], ["O", 0.4562, 0.2149, 0.1254], ["Hf", 0.7821, 0.8806, 0.2674], ["O", 0.5283, 0.8893, 0.0588], ["O", 0.0358, 0.655, 0.8286], ["O", 0.6615, 0.1494, 0.9807], ["O", 0.8339, 0.7986, 0.4196], ["O", 0.0289, 0.4559, 0.9299], ["O", 0.4098, 0.4288, 0.3543], ["Hf", 0.0344, 0.7764, 0.4209], ["O", 0.0983, 0.5655, 0.6347], ["Hf", 0.9791, 0.4945, 0.7486], ["O", 0.1562, 0.3626, 0.7415], ["O", 0.9613, 0.6074, 0.3925]]}, "run_times": ["r²SCAN and HSE06 on the channel's crystal in our DFT code (8 atoms): 8 s on 16 vCPUs (Intel Xeon).", "melt, quench and vibrations of the glass with PET-MAD, 6 runs (106 atoms): 2,317 to 2,906 s each on 4 vCPUs (AMD EPYC).", "r²SCAN relaxation of the glass in our DFT code, 6 runs (106 atoms): 122 to 735 s each on 16 vCPUs (AMD EPYC, Intel Xeon).", "levels of the glass in our DFT code, once with HSE06 and twice with dielectric-dependent PBE0, 6 runs (106 atoms): 489 to 1,132 s each on 16 vCPUs (AMD EPYC, Intel Xeon).", "melt and quench of the insulator on the channel with PET-MAD, 10 runs (286 atoms): 1,287 to 5,938 s each on 16 vCPUs (AMD EPYC).", "r²SCAN relaxation of the stack in our DFT code, 10 runs (382 atoms): 294 to 981 s each on 16 vCPUs (AMD EPYC, Intel Xeon)."]}